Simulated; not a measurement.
{"formula": "Eu3P2S8", "space_group": "R-3c", "property": "magnetic ordering temperature, exchange couplings and magnons", "method": {"name": "r²SCAN+U (U = 5.4 eV on Eu) linear response, with a classical Monte Carlo", "program": "The DFT code and UppASD 6.0.2", "known_error": "It gave 0.5 to 2.9 times the measured one, and came within a quarter for none."}, "notes": ["The spins are turned slightly, with all the electrons free to relax, and the energy is mapped on E = −Σ J e·e over pairs of unit vectors, so a positive J favours parallel spins.", "The magnons are from linear spin-wave theory without anisotropy.", "The Curie–Weiss temperature is much rougher than an ordering temperature, and can have the wrong sign where couplings compete.", "A coupling's neighbours are the number of such pairs that an atom of its first site has, on average.", "With the same couplings, quantum spins S would have mean-field and Curie–Weiss temperatures (S + 1)/S times as large as these classical ones.", "The model leaves out the spins' dipolar energy, which matters where they order at a few kelvin.", "With a U the couplings and magnons may still be too strong. Classical spins order too low, which can hide that in the temperature.", "The remaining notes are on the crystal's structure and ground state.", "r²SCAN can make the volume of a compound of divalent Eu 5% too small.", "r²SCAN puts europium's filled 4f states too high, so the real gap may be much wider than r²SCAN's.", "r²SCAN+rVV10 can choose the wrong magnetic order, or give one to a crystal that really has none."], "caution": "The crystal's structure or ground state is in some doubt; see the notes after the results.", "structure": {"cell": {"a": 9.051, "c": 27.054}, "sites": [["Eu", "18e", 0.3188, 0, 0.25], ["P", "12c", 0, 0, 0.1591], ["S", "12c", 0, 0, 0.0823], ["S", "36f", 0.0362, 0.2296, 0.6837]], "relaxed_in": "r²SCAN+rVV10", "starting_structure": "a guess, made by putting other elements into another crystal's structure, and relaxing or resizing it with learned potentials"}, "values": {"curie_temperature_K": 1.5, "mean_field_temperature_K": 2.3, "curie_weiss_temperature_K": 2.3, "model_keeps_the_order": true, "magnon_bandwidth_meV": 0.3, "spin_wave_stiffness_meV_Å2": 0.52, "exchange_stiffness_pJ_per_m": 0.01, "mean_spins_with_what_they_induce_μB": {"Eu": 7.0}, "chief_couplings": [{"pair": "Eu–Eu", "distance_Å": 5.0, "neighbours": 2, "J_meV": 0.07}, {"pair": "Eu–Eu", "distance_Å": 5.34, "neighbours": 4, "J_meV": 0.04}, {"pair": "Eu–Eu", "distance_Å": 5.36, "neighbours": 2, "J_meV": 0.16}, {"pair": "Eu–Eu", "distance_Å": 5.46, "neighbours": 4, "J_meV": 0.03}, {"pair": "Eu–Eu", "distance_Å": 7.48, "neighbours": 4, "J_meV": -0.02}, {"pair": "Eu–Eu", "distance_Å": 9.0, "neighbours": 2, "J_meV": -0.02}]}, "ground_state": {"method": "r²SCAN+rVV10", "program": "dft", "energy_above_hull_meV_per_atom": 13, "magnetic_order": "ferromagnetic"}, "notes_on_the_results": {"notes": ["Europium's couplings are weak, so they can be sensitive to the PAW data, to the U, and to the orbitals on which that acts, which here are orthogonalised pseudo-atomic ones.", "In this calculation it is an insulator.", "All of one atom's couplings add up to: Eu +0.59 meV. The model fades them out between 7 and 14 Å, and each sum is of the faded ones, though the chief couplings are given whole.", "In the model this order is stable against every small turn, so no spiral, canting or other order lies lower.", "The response is on a k-mesh of 50 points, with a smearing of 0.05 eV.", "The remaining notes are on the crystal's structure and ground state.", "Learned potentials relaxed some other structures of this formula and put them higher, and DFT didn't calculate them, so one may still be lower."]}, "run_times": {"this_property": ["r²SCAN+U single point (26 atoms, 25 k-points, spin-polarised, light settings): 41 s on 4 vCPUs (Intel Xeon).", "r²SCAN+U single point with exchange couplings (26 atoms, 50 k-points, spin-polarised): 4.7 min on 16 vCPUs (Intel Xeon).", "UppASD, classical Heisenberg Monte Carlo temperature scan with the model's ground state and spin waves (6 spins and 378 couplings per cell, supercells of some thousands of spins): 83 s on 2 vCPUs (AMD EPYC).", "Together these used 81 vCPU-minutes."]}}